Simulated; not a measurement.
{"formula": "LaCrS3", "space_group": "Pnma", "property": "magnetic ordering temperature, exchange couplings and magnons", "method": {"name": "r²SCAN fit to collinear orders' energies, with a classical Monte Carlo", "program": "The DFT code and UppASD 6.0.2", "known_error": "On insulators in our tests, it came within a quarter of the measured ordering temperature for 8 of 17, and was mostly too high."}, "notes": ["These values belong to the calculated collinear order, which may well not be the real one, and another order would have others.", "The couplings are from the energies of collinear orders, with the relaxed crystal held. 12 runs were made, in cells of up to 40 atoms. The k-meshes have 24 to 48 points.", "The Curie–Weiss temperature is much rougher than an ordering temperature, and can have the wrong sign where couplings compete.", "A coupling's neighbours are the number of such pairs that an atom of its first site has, on average.", "The model lacks the coupling between spins two steps apart along a row of neighbours that repeats every 3.82 Å. Where other fits of ours had such a coupling, it made 23 of 149 otherwise stable orders unstable, so a spiral isn't ruled out for the crystal.", "With the same couplings, quantum spins S would have mean-field and Curie–Weiss temperatures (S + 1)/S times as large as these classical ones.", "For Cr, Mn, Fe and Ni, r²SCAN's couplings are about 1.2 to 2.2 times too strong (judging by Alaei et al., arXiv:2504.15764). Classical spins order too low, which partly hides that in the temperature.", "The remaining notes are on the crystal's structure and ground state.", "r²SCAN can choose the wrong magnetic order, or give one to a crystal that really has none."], "caution": "Some of these results are doubtful; see the notes after them.", "structure": {"cell": {"a": 7.838, "b": 3.817, "c": 13.259}, "sites": [["La", "4c", 0.0881, 0.25, 0.1705], ["Cr", "4c", 0.3454, 0.25, 0.9475], ["S", "4c", 0.198, 0.25, 0.7896], ["S", "4c", 0.3337, 0.25, 0.5043], ["S", "4c", 0.4833, 0.25, 0.1076]], "relaxed_in": "r²SCAN", "starting_structure": "a calculated one from the Materials Project"}, "values": {"neel_temperature_K": null, "mean_field_temperature_K": 144, "curie_weiss_temperature_K": 34, "model_keeps_the_order": true, "magnon_bandwidth_meV": 40, "fastest_magnon_speed_km_per_s": 7.5, "mean_spins_with_what_they_induce_μB": {"Cr": 3.0}, "chief_couplings": [{"pair": "Cr–Cr", "distance_Å": 3.38, "neighbours": 2, "spins": "opposed", "J_meV": -7.1}, {"pair": "Cr–Cr", "distance_Å": 3.82, "neighbours": 2, "spins": "parallel", "J_meV": 11.5}]}, "ground_state": {"method": "r²SCAN", "program": "dft", "energy_above_hull_meV_per_atom": 0, "magnetic_order": "antiferromagnetic"}, "notes_on_the_results": {"notes": ["They are fitted to E = −Σ J e·e over pairs of unit vectors, so a positive J favours parallel spins. There are 5 couplings, out to 7.1 Å, which take in those of longer bonds. Of the couplings, 3 are too small to tell from none, and taken as none. The fit has no separate term for one bond within that reach. The fit misses the energies by 1.8 meV per spin, where those energies span 34 meV per spin. So large a misfit could hide weak couplings that matter, so the results are rough.", "All of one atom's couplings add up to: Cr +37.3 meV. In such a sum each counts as positive where it favours this order. In the model, parallel spins lie 14 meV per spin above this order, with the structure held.", "In the model this order is stable against every small turn, so no spiral, canting or other order lies lower.", "In a classical Monte Carlo (UppASD) it orders at 4.4 K, against 144 K in mean field. Its couplings of over a twentieth of the strongest join the spins only into chains. The Monte Carlo's figure then rests on what little holds the order together, and on the shape of the sample that was simulated, so it isn't given as a value. Whether and where the real crystal orders would also depend on quantum fluctuations and on the anisotropy, which is left out.", "The magnons are from linear spin-wave theory without anisotropy. The long waves' speed in the slowest direction couldn't be settled.", "The remaining notes are on the crystal's structure and ground state.", "Without a U, the gap in r²SCAN of a compound with moments on an open d shell can be several times too narrow."]}, "run_times": {"this_property": ["r²SCAN single point, 3 runs (20 atoms, 48 k-points, spin-polarised): 41 to 91 s each on 4 vCPUs, summing to 3.2 min.", "r²SCAN single point, 9 runs (spin-polarised): from 15 s (20 atoms, 48 k-points) to 2.8 min (40 atoms, 32 k-points) on 16 vCPUs, summing to 7.3 min.", "UppASD, classical Heisenberg Monte Carlo temperature scan with the model's ground state and spin waves (4 spins and 8 couplings per cell, supercells of some thousands of spins): 35 s on 16 vCPUs (AMD EPYC).", "Together these used 2.3 vCPU-hours."]}}